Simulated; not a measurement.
{"title": "XeF₂ breaking its Xe–F bond, on bare Si₀.₅Ge₀.₅(100), with buckled dimers (p(2×2))", "sort": "an etchant's dissociation", "process": "chemical etching, by neutral molecules or atoms in a vacuum, with no ions, light or solvent", "equation": "the surface + XeF₂(g) → F (on 1 Si) + XeF (on 1 Ge)", "notation": "A star marks an atom that is bound to the rest of the solid, a dot a dangling bond, and (g) one molecule or atom in the gas.", "surface": "bare Si₀.₅Ge₀.₅(100), with buckled dimers (p(2×2)).", "molecules": ["XeF₂, xenon difluoride"], "series": [{"series": "A molecule breaks one of its bonds on a bare surface (the surface: bare Si₀.₅Ge₀.₅(100), with buckled dimers (p(2×2)))", "what_changes": "the etchant", "here": "XeF₂"}, {"series": "A molecule breaks one of its bonds on a bare surface (the etchant: XeF₂)", "what_changes": "the surface and its site", "here": "bare Si₀.₅Ge₀.₅(100), with buckled dimers (p(2×2))"}], "method": {"slab": "The slab was cut from the bulk crystal, with 7 atomic layers and an H-capped back. The lowest 2 layers and their H are held. For this record DFT relaxed all but the 32 held atoms of the slab's 72 (Ge₂₈Si₂₈H₁₆), in a periodic cell of 11.07 by 11.07 Å at 90° (1.22 nm²) that is 27.5 Å high. The cell's sides and the held atoms' places were set beforehand, with our DFT code, another plane-wave PAW code.", "dft": "Plane-wave PAW DFT in VASP 6.6.1, with a cutoff of 500 eV, a 2×2 mesh of k-points shifted from Γ by 0.5 and 0.5 of a step, Gaussian smearing of 0.01 eV and a dipole correction. Each gas is one molecule in a box, at the same cutoff. The PAW datasets are VASP's F_GW_new, Ge_GW, Ge_d, H_GW, Si and Xe_GW, whose projectors are applied in real space on slabs. Of an element's two, the one with the d shell as valence is for its atoms in the bonds that the search named, those that leave, those bound to N, O or F before the step, and a gas's. Structures were converged on r²SCAN+rVV10's own forces, to 0.03 eV/Å unless a doubt says otherwise, by our optimiser, in which a learned potential only chooses the next point. Each energy is then a single point from a fresh start, with its total moment held at a whole number. Where a closed shell on a slab had orbitals that polarise easily, or a narrow gap, a start with opposed moments was tried too, and a triplet if that won, if the gap was narrow or, in r²SCAN+rVV10, if one atom had filled and empty levels close together. A molecule with a small gap was tried at other total moments. Other methods began from r²SCAN+rVV10's moments, and on a slab kept an open shell's total. The lowest state is given, and that search can miss a lower one. The values in HSE06-D3(BJ), rev-vdW-DF2 and RPBE are such single points on r²SCAN+rVV10's structures, and not those methods' own minima or saddles. RPBE has no dispersion term, so can put a state that dispersion binds, as it does a large adsorbed molecule, far too high. Short launches in RPBE start each run, seed its spins, and print the charges of r²SCAN+rVV10's orbitals, which they then hold still. Their energies and forces, of which VASP can warn, aren't used. HSE06's exact exchange is on VASP's coarser grid (PRECFOCK = Fast), which by an estimate puts about 1% of such cases off by 0.02 to 0.05 eV, or over 10% of a small value.", "search": "Paths were searched with the potential PET-MAD (PET-MAD-S 1.6, learned from r²SCAN without spin), with D3(BJ) added. From 6 choices of reacting atoms it relaxed 80 poses with the bonds half made, tried to climb from 16 of them to saddles, and drove the bonds from 10 other starts, and found 10 paths, repeats included. The choices were of these sorts: with only F drawn to Ge; with only F drawn to Si. One of the lowest paths was then tried in DFT. A lower path, or another reaction altogether, may exist. Any barrier between the gas and the path's start wasn't searched for in DFT. Beside those counts, a second search from 31 new starts, with another learned potential, offered DFT no further path. The lowest product was sought from poses of the whole gas, and then by 209 relaxations in another learned potential, with the fragments set down at random sites or as in like cases' products. DFT relaxed 3 of the forms that those searches gave. The times that are listed leave out those searches' runs on the potentials.", "zero_point_terms": "They are harmonic, from the vibrations of 7 atoms at and around the reacting bonds, with all the others held. DFT's are from central differences of 0.03 Å, which soften the turning of an X–H, so that a free H₂'s or HF's reads up to about 200i cm⁻¹. "}, "known_errors": ["This sort of step hasn't been checked against measurements. Where 17 saddles from the same search were set against experiments, mostly for small molecules on silicon and metals, r²SCAN+rVV10's energy from the gas was off by 0.38 eV on average (70% of their mean size), and too low in 16. These checks, and any counts of repeated searches, are from calculations in our DFT code, another code. The quickest 26 of 28 steps that were searched afresh in both codes had the same sort of outcome, though in one a search found only a part of the path. Their r²SCAN+rVV10 barriers and other energies differed by a mean 0.018 eV (under 2%), and by at most 0.05 eV but for two reaction energies (0.13 and 0.28 eV), whose searches probably found different products. The other 2 weren't compared.", "In a random 44 steps with a whole barrier, a harder search from another seed moved that by a mean 0.04 eV (3%), and lowered no highest saddle by over 0.05 eV, but in two it found only a barrier 0.3 or 0.5 eV (5 or 48%) higher. Of eight with a partial or stray path, it lowered one by 1.05 eV (75% of those barriers' mean). Of 11 with no barrier, it gave a saddle in one. ", "Energies are electronic ones, extrapolated to no smearing, with no zero-point, thermal or entropy terms and no spin–orbit coupling. They hold for this slab and coverage, and the slab's size wasn't varied for this case."], "doubts": ["The alloy is one random arrangement, with each layer half Ge and every dimer Si–Ge, whereas Ge gathers at a real face."], "reacting_bonds": {"mechanism_searched": "One Xe–F bond parts. The halves were drawn towards open atoms of the surface, but are free to end anywhere, or to part further.", "site_and_mechanism": "with only F drawn to Si", "bonds_to_break": ["F74–Xe73"], "pairs_that_the_search_drew_together": ["Si55–F74"]}, "outcome": "No barrier was found along this path. DFT followed it downhill to the reacted state. It starts 0.17 eV below the reactants apart, with the gas's nearest atom 3.5 Å from one of the surface's.", "values": [{"quantity": "barrier from the path's start to its end", "definition": "No saddle was found, in r²SCAN+rVV10. The other methods didn't test that.", "eV": {"r²SCAN+rVV10": 0.0}}, {"quantity": "reaction energy", "definition": "The energy of the path's end less that of the reactants apart. It's negative where the step releases energy. The product is the minimum in which this path ends, and may not be the lowest.", "eV": {"r²SCAN+rVV10": -4.16, "HSE06-D3(BJ)": -4.17, "rev-vdW-DF2": -3.76, "RPBE": -3.39}, "agreement": "The slab's 3 methods with dispersion agree on the sign, and span 0.41 eV, or 10% of r²SCAN+rVV10's value. RPBE, without dispersion, has the same sign as r²SCAN+rVV10.", "zero_point_term_to_add_eV": {"r²SCAN+rVV10": 0.04}}], "notes": ["A separate search over sites and conformers found no product of this equation alone that lies more than 0.05 eV below this path's."], "states": {"about": "All of these are r²SCAN+rVV10's, unless a key names another method. An atom's number is its place in the cell, and a bonded neighbour is any atom within about 1.3 times the sum of the covalent radii, which at a saddle can be a mere contact. Energies count from the surface before the step, with any arriving gas far away. A slab's gap and edges are those of the whole thin slab at its k-points, surface states and underside included, so they aren't the material's own. Those points omit Γ, so they can overstate even the slab's gap, and serve only to compare states. Where a molecule has no bound empty level, its LUMO is a state of its box. The dipole is the whole cell's, and is positive where its positive end is on top. Bader's charges are left out where their basins were doubtful, and on a slab with covalent bonds between like atoms, where their signs can mislead. Hirshfeld's are on another scale, and are usually several times smaller. ", "in_order": [{"state": "the surface before the step", "is": "a minimum", "bonded_neighbours_Å": {"Si55": "Si47 2.32, Si48 2.33, Ge54 2.46"}, "hirshfeld_charges_e": {"Si55": 0.09}, "gap_eV": {"r²SCAN+rVV10": 0.57, "HSE06-D3(BJ)": 0.92}, "band_edges_from_the_vacuum_eV": {"r²SCAN+rVV10": {"highest_filled": -5.29, "lowest_empty": -4.72}, "HSE06-D3(BJ)": {"highest_filled": -5.43, "lowest_empty": -4.51}}, "dipole_e_Å": -0.2}, {"state": "the arriving gas", "is": "a molecule of XeF₂", "lengths_Å": {"F74–Xe73": 2.0}, "bonded_neighbours_Å": {"Xe73": "F75 2.00, F74 2.00", "F74": "Xe73 2.00"}, "hirshfeld_charges_e": {"Xe73": 0.55, "F74": -0.28}, "homo_lumo_gap_eV": {"r²SCAN+rVV10": 4.63, "HSE06-D3(BJ)": 5.95}}, {"state": "the path's start", "is": "no minimum, but the point from which DFT's free relaxation began, as the potential's search placed it", "energy_eV": -0.17, "lengths_Å": {"F74–Xe73": 2.01, "Si55–F74": 3.48}}, {"state": "the path's end", "is": "a minimum", "energy_eV": -4.16, "lengths_Å": {"F74–Xe73": 4.22, "Si55–F74": 1.61}, "bonded_neighbours_Å": {"Si55": "F74 1.61, Si47 2.36, Si48 2.36, Ge54 2.47", "Xe73": "F75 2.18, Ge54 2.72", "F74": "Si55 1.61"}, "hirshfeld_charges_e": {"Si55": 0.18, "Xe73": 0.35, "F74": -0.19}, "gap_eV": {"r²SCAN+rVV10": 0.68, "HSE06-D3(BJ)": 1.06}, "dipole_e_Å": -1.1, "other_bonds_since_the_reactants": "Ge54–Xe73 formed"}]}, "structures": {"about": "Positions in Å of the reacting groups and the atoms that hold them, with the vacuum along +z. The minima and saddles are r²SCAN+rVV10's. The slab is periodic in its plane, so two bonded atoms may be printed a cell apart.", "the path's start": "Si47 -1.40 9.51 13.99; Si48 1.49 12.40 13.88; Ge54 2.38 8.84 15.51; Si55 0.66 10.37 14.66; Xe73 0.55 9.34 19.86; F74 0.18 10.24 18.10; F75 0.90 8.46 21.63", "the path's end": "Si47 -1.37 9.52 13.98; Si48 1.49 12.40 13.86; Ge54 2.25 8.97 15.05; Si55 0.43 10.64 15.02; Xe73 3.20 8.31 17.51; F74 0.12 11.04 16.55; F75 4.10 7.73 19.41"}, "run_times": ["search for the step's paths with the learned potential PET-MAD and D3(BJ) (75 atoms): 916 s on 16 vCPUs (AMD EPYC).", "starts for a second search with the learned potential PET-MAD and D3(BJ) (75 atoms): 232 s on 8 vCPUs (AMD EPYC).", "searches for saddles and their ends with a learned potential, and not DFT (75 atoms): 45 s on one shared H100.", "r²SCAN+rVV10 relaxation in VASP, with the learned potential PET-MAD choosing the steps, 4 runs (72 to 75 atoms): 505 to 819 s each on 32 vCPUs (AMD EPYC, Intel Xeon).", "r²SCAN+rVV10 single point in VASP, after a rough start in RPBE, 6 runs (72 to 75 atoms): 1,051 to 2,263 s each on 32 vCPUs (AMD EPYC, Intel Xeon).", "r²SCAN+rVV10 relaxation of a molecule in VASP, with the learned potential PET-MAD choosing the steps (3 atoms): 250 s on 8 vCPUs (AMD EPYC).", "r²SCAN+rVV10 single point of a molecule in VASP, after a rough start in RPBE (3 atoms): 128 s on 8 vCPUs (AMD EPYC).", "r²SCAN+rVV10 search for saddles and their ends in VASP, with the learned potential PET-MAD choosing the steps (75 atoms): 3,182 s on 32 vCPUs (AMD EPYC).", "rev-vdW-DF2 single point of a molecule in VASP, after a rough start in RPBE (3 atoms): 49 s on 8 vCPUs (AMD EPYC).", "RPBE single point of a molecule in VASP, after a rough start in RPBE (3 atoms): 28 s on 8 vCPUs (AMD EPYC).", "HSE06-D3(BJ) single point of a molecule in VASP, after a rough start in RPBE (3 atoms): 43 s on 8 vCPUs (AMD EPYC).", "rev-vdW-DF2 single point in VASP, after a rough start in RPBE, 2 runs (72 to 75 atoms): 897 to 912 s each on 16 vCPUs (AMD EPYC).", "RPBE single point in VASP, after a rough start in RPBE, 2 runs (72 to 75 atoms): 428 to 457 s each on 16 vCPUs (Intel Xeon).", "HSE06-D3(BJ) single point in VASP, after a rough start in RPBE, 2 runs (72 to 75 atoms): 1,339 to 3,748 s each on 32 vCPUs (AMD EPYC, Intel Xeon).", "r²SCAN+rVV10 force constants by finite differences in VASP, 2 runs (72 to 75 atoms): 2,595 to 6,533 s each on 32 vCPUs (AMD EPYC, Intel Xeon).", "r²SCAN+rVV10 force constants by finite differences in VASP (3 atoms): 507 s on 8 vCPUs (AMD EPYC)."]}